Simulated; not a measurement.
{"formula": "LiOH·H2O", "space_group": "C2/m", "property": "large polarons", "method": {"name": "r²SCAN+rVV10, by Fröhlich's model and Feynman's solution of it, from the band masses, the Born charges and the vibrations at Γ, with the response to a field in r²SCAN", "program": "dft", "known_error": "In our tests on six simple semiconductors and halides, the electrons' coupling lay within 20% of the value that follows from measurements in five (listed by Devreese, arXiv:cond-mat/0004497) and was half of it in CuCl (whose measured phonon we took from memory), and holes, edges of d or f bands and compounds of Pb, Bi or Po weren't tested."}, "notes": ["Masses are in electron masses, at the polar phonons' energy from each band edge, and α is the Fröhlich coupling. The model leaves out short-range forces, which can trap a carrier whatever its α.", "Here k is in the reciprocal vectors of the cell that is given.", "The remaining notes are on the crystal's structure and ground state.", "The gap in r²SCAN+rVV10 is typically 20 to 30% too narrow, by our tests."], "caution": "Some of these results are doubtful; see the notes after them.", "values": {"electron_frohlich_coupling": 1.98, "electron_polaron_binding_meV": 211, "electron_polaron_mass_m_e": 0.81, "hole_frohlich_coupling": 5.82, "hole_polaron_binding_meV": null, "hole_polaron_mass_m_e": null, "mean_longitudinal_polar_phonon_meV": 104}, "structure": {"cell": {"a": 7.25, "b": 8.208, "c": 3.127, "beta": 109.18}, "sites": [["Li", "4g", 0, 0.1524, 0], ["O", "4h", 0, 0.2934, 0.5], ["O", "4i", 0.2158, 0, 0.0976], ["H", "4i", 0.2396, 0, 0.8108], ["H", "8j", 0.1127, 0.3686, 0.6457]], "relaxed_in": "r²SCAN+rVV10", "starting_structure": "a measured one from the Crystallography Open Database"}, "ground_state": {"method": "r²SCAN+rVV10", "program": "dft", "energy_above_hull_meV_per_atom": 0, "magnetic_order": "none"}, "notes_on_the_results": {"notes": ["ε∞ is 2.26 and ε₀ is 4.59, and 1/ε∞ − 1/ε₀, as a mean over directions, is 0.220. The longitudinal polar modes that screen most lie between 61 and 383 meV. One mean stands for them only roughly.", "Electrons, at Γ: the conductivity mass is 0.56, and α uses ⟨√m⟩² = 0.56. Summed over the polar modes, α is 1.98, and with a mean phonon of 104 meV the length √(ħ/2mω) is 8.1 Å. The polaron is bound by 211 meV, and its mass is 0.81.", "Holes, at the zone-boundary point k = (1, 0, −0.5): the conductivity mass is 4.1, and α uses ⟨√m⟩² = 5.0. Summed over the polar modes, α is 5.82, and with a mean phonon of 103 meV the length √(ħ/2mω) is 2.7 Å. The polaron is bound by 664 meV, and its mass is 55. With the band's anisotropy, the coupling is taken to add to the polaron's mass as α = 6.92 would in a round band. By direction and band, the masses run from about 2.8 to 14 or more, so one mass stands for them only roughly. The polaron's binding and mass count as no value, since so strongly coupled a carrier may well trap itself and hop, which a large polaron's model doesn't describe.", "The remaining notes are on the crystal's structure and ground state.", "Learned potentials relaxed some other structures of this formula and put them higher, and DFT didn't calculate them, so one may still be lower."]}, "run_times": {"this_property": ["r²SCAN+rVV10 finite-difference Γ-point phonons with their ground state (12 atoms, 112 k-points): 16 s on 16 vCPUs (AMD EPYC).", "r²SCAN DFPT permittivity and Born charges with their ground state (12 atoms, 112 k-points, further k-points of its own for the field's response): 8 s on 16 vCPUs (AMD EPYC).", "r²SCAN+rVV10 single point with band energies, 5 runs (12 atoms, 112 k-points): from 4 s (bands at 26 k-points) to 7 s (bands at 105 k-points) on 4 vCPUs (AMD EPYC), summing to 25 s.", "Together these used 8.1 vCPU-minutes."]}}